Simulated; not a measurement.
{"formula": "BaCo2In3", "space_group": "Cmcm", "property": "magnetic moments under pressure", "method": {"name": "r²SCAN, from cells of slightly less and more volume with the shape and atoms relaxed, at 0 K", "program": "dft", "known_error": "In our tests of r²SCAN on three strongly magnetic metals, the net moment's fall with pressure was within 12% of the measured one in two of them, but three times too small in YFe₂, and in 29 crystals whose d ln m/d ln V was 1 or more, another meta-GGA found no magnetic order in half, and typically differed by a factor of two in the rest."}, "notes": ["The remaining notes are on the crystal's structure and ground state.", "r²SCAN puts the magnetic metals Cr, Fe and Co too low in energy beside many of their compounds, so one that has been made can seem unstable, most of all where that element is among its competing phases.", "r²SCAN can give a metal moments that are too large, or that the real one lacks, and can choose the wrong order."], "structure": {"cell": {"a": 11.282, "b": 8.944, "c": 5.42}, "sites": [["Ba", "4c", 0, 0.1511, 0.25], ["Co", "8e", 0.2941, 0, 0], ["In", "4c", 0, 0.5599, 0.25], ["In", "8g", 0.1964, 0.7781, 0.25]], "relaxed_in": "r²SCAN", "starting_structure": "a guess, made by putting other elements into a known structure and scaling its cell"}, "values": {"log_moment_slope_with_log_volume": 0.59, "hydrostatic_bulk_modulus_GPa": 60.2}, "ground_state": {"method": "r²SCAN", "program": "dft", "energy_above_hull_meV_per_atom": 233, "magnetic_order": "antiferromagnetic"}, "notes_on_the_results": {"notes": ["With 2% less and more volume (steps of 0.02 in ln V), and the shape and atoms relaxed, in the same magnetic order, the pressure changes by +1.26 and −1.15 GPa, which is a bulk modulus of 60.2 GPa. Each 1% of volume changes a by 0.39%, b by 0.34% and c by 0.28%.", "The integral of the spin density's size, which is 0.70 μB per atom, changes by −1.22% when squeezed and by +1.13% when stretched, so d ln m/d ln V is 0.59."]}, "run_times": {"this_property": ["r²SCAN relaxation in a fixed cell, 6 runs (24 atoms, 168 k-points, spin-polarised): from 1.7 min (2 steps) to 2.7 min (3 steps) on 16 vCPUs (Intel Xeon), summing to 13 min."]}}